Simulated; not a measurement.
{"formula": "FeMo2O8(O2)", "space_group": "P-1", "property": "band gap and magnetic moments under pressure", "method": {"name": "r²SCAN+rVV10, from cells of slightly less and more volume with the shape and atoms relaxed, at 0 K", "program": "dft", "known_error": "In our tests of r²SCAN on nine mostly stiff crystals without moments, the gap's dE/d ln V was on average 1.0 eV from the measured one and its dE/dP 7 meV per GPa, though a soft crystal's error per GPa can be many times that, and those tests say nothing of a magnet's slopes."}, "notes": ["Its molecules, chains or layers are only weakly bound to one another, so the modulus, and any slope per GPa, is rough.", "The remaining notes are on the crystal's structure and ground state.", "Without a U, the gap in r²SCAN+rVV10 of a compound with moments on an open d shell can be several times too narrow.", "r²SCAN+rVV10 can choose the wrong magnetic order, or give one to a crystal that really has none."], "caution": "Some of these results are doubtful; see the notes after them.", "structure": {"cell": {"a": 7.249, "b": 7.524, "c": 6.749, "alpha": 71.61, "beta": 87.97, "gamma": 85.72}, "sites": [["Fe", "2i", 0.0461, 0.1561, 0.0941], ["Mo", "2i", 0.0789, 0.2678, 0.546], ["Mo", "2i", 0.2774, 0.533, 0.7879], ["O", "2i", 0.0225, 0.1064, 0.8146], ["O", "2i", 0.0119, 0.4974, 0.3144], ["O", "2i", 0.1769, 0.7056, 0.9061], ["O", "2i", 0.1298, 0.1263, 0.3866], ["O", "2i", 0.1937, 0.6909, 0.5117], ["O", "2i", 0.2371, 0.3146, 0.9922], ["O", "2i", 0.2893, 0.3392, 0.6043], ["O", "2i", 0.3857, 0.922, 1.1881], ["O", "2i", 0.4932, 0.9895, 0.7811], ["O", "2i", 0.5064, 0.5573, 0.7714]], "relaxed_in": "r²SCAN+rVV10", "starting_structure": "a calculated one from the Alexandria database"}, "values": {"gap_slope_with_pressure_meV_per_GPa": null, "gap_slope_with_log_volume_eV": null, "least_direct_gap_slope_with_log_volume_eV": 1.71, "log_moment_slope_with_log_volume": 0.1, "hydrostatic_bulk_modulus_GPa": 21.9}, "ground_state": {"method": "r²SCAN+rVV10", "program": "dft", "energy_above_hull_meV_per_atom": 154, "band_gap_eV": 1.08, "magnetic_order": "antiferromagnetic"}, "notes_on_the_results": {"notes": ["With 2% less and more volume (steps of 0.02 in ln V), and the shape and atoms relaxed, in the same magnetic order, the pressure changes by +0.48 and −0.39 GPa, which is a bulk modulus of 21.9 GPa. Each 1% of volume changes a by 0.91%, b by 0.05% and c by 0.04%, and the angles too.", "The r²SCAN+rVV10 gap changes by −38 meV when squeezed and by +27 meV when stretched. Those make no single slope, as the top of the valence bands moves to another k-point when stretched. The squeezed side alone gives a dE/d ln V of 1.88 eV and the stretched side 1.37, and neither counts as a result.", "The least direct gap changes by −38 meV when squeezed and by +31 meV when stretched, so its dE/d ln V is 1.71 eV and its dE/dP is −78.3 meV per GPa.", "The integral of the spin density's size, which is 0.60 μB per atom, changes by −0.23% when squeezed and by +0.18% when stretched, so d ln m/d ln V is 0.10.", "The remaining notes are on the crystal's structure and ground state.", "The crystal's relaxation moved far from the starting structure."]}, "run_times": {"this_property": ["r²SCAN+rVV10 relaxation in a fixed cell, 11 runs (26 atoms, 120 k-points, spin-polarised): from 3.6 min (6 steps) to 15 min (10 steps) on 16 vCPUs (Intel Xeon), summing to 88 min.", "r²SCAN+rVV10 single point with band energies, 3 runs (26 atoms, 120 k-points, spin-polarised): from 84 s (bands at 68 k-points) to 2.5 min (bands at 69 k-points) on 16 vCPUs (Intel Xeon), summing to 6.2 min.", "Together these used 25 vCPU-hours."]}}